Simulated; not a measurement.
{"material": "Pnma Bi₂S₃(100) on Fm-3m PoO₂(110)", "family": "junctions of semiconductors and insulators", "design": {"substrate": "PoO2", "film": "Bi2S3", "fit": 1}, "method": "One abrupt interface between two stoichiometric slabs in vacuum, at 0 K, with the film strained to the substrate. Indices are on the axes of each space group's standard setting. Each crystal was relaxed beforehand in r²SCAN+rVV10 in VASP. The learned potential PET-MAD ranked its faces and endings, and with D3 chose the arrangement, and but for magnetic metals and some other magnets set the film's thinning and inner displacements and each slab's far face, which DFT holds as they are. r²SCAN+rVV10 in our DFT code (PAW, 480 eV, dipole correction) relaxed up to 6 Å on each side of the interface, and the same atoms of each slab alone, for up to three pairs of endings. The values are those of the pair with the highest work of separation less the cost of its two cuts, which is the potential's less what the bare slabs gain in DFT. Band edges are those of the unstrained bulk crystals in HSE06, plus any spin–orbit shift, lined up by the atoms' potentials in each slab's middle, and followed to the interface along any field there. The spin–orbit shifts of PoO₂ and Bi₂S₃ are HSE06's own, on that build. They're how far the whole zone's edges move, against the mean potential, when the coupling is turned on.", "check_against_measurements": {"summary": "The valence offsets were compared with published measurements on 103 pairs, whatever face was measured, and the conduction offsets on 40, many of them derived from measured gaps. They were 0.91 and 0.93 eV off (root mean square). Half of the valence offsets were within 0.38 eV, but 19 missed by over 1 eV, and the worst by 3.9 eV. Sorted afterwards, those with a face that is said to be made neutral by a partly filled plane, or with a warning of a field, did no better than predicting no change, and those with a gap of over 6 eV were about 1.2 eV off. The work and the dipole are unchecked. About a fifth of the library was added after this comparison: most of its magnets, ordered alloys and semimetals, every crystal of over 24 atoms, and those with Pr, Nd or a noble gas.", "properties": {"valence offset": {"bar": "missed, with a mean error in a change of 0.92 eV, against a bar of 0.35 and 1.76 for predicting no change", "least_change_taken_as_resolved": "0.95 eV"}, "conduction offset": {"bar": "missed, with a mean error in a change of 0.70 eV, against a bar of 0.35 and 1.42 for predicting no change", "least_change_taken_as_resolved": "0.95 eV"}}}, "known_limit": "Our DFT code often warns that a k-mesh, which is shifted off Γ, lacks the crystal's symmetry. For 107 bulk crystals with that warning, the HSE06 gaps were within 0.1 eV of VASP's. Its effect on the slabs is untested.", "warnings": ["Nothing tests how far the two crystals would react in time, or whether this interface could be grown. Other faces, endings or oxygen contents can give very different values."], "caution": "Some of these results are doubtful; see the notes after them.", "substrate": {"formula": "PoO2", "space_group": "Fm-3m", "lattice_lengths_A": [5.439, 5.439, 5.439], "face": "(110)", "cells_in_the_ending": 1, "outer_planes_before_relaxing": "PoO₂, PoO₂ at 1.9 Å", "on_the_relaxed_bare_face": "each element's outermost atom lies at a depth of 0.0 Å for O and 0.2 Å for Po", "hse06_gap_eV": 1.88, "r2scan_rvv10_gap_without_spin_orbit_coupling_eV": 1.92, "spin_orbit_coupling_included": true, "bare_ionisation_energy_eV": 5.88, "bare_electron_affinity_eV": 4.0}, "film": {"formula": "Bi2S3", "space_group": "Pnma", "lattice_lengths_A": [11.379, 3.986, 11.102], "face": "(100)", "cells_in_the_ending": 1, "outer_planes_before_relaxing": "S, Bi at 0.6 Å, S at 1.0 Å, S at 1.9 Å", "on_the_relaxed_bare_face": "each element's outermost atom lies at a depth of 0.0 Å for S and 0.9 Å for Bi", "note": "The lattice lengths are the unstrained crystal's, and the bare levels the strained film's.", "hse06_gap_eV": 1.47, "r2scan_rvv10_gap_without_spin_orbit_coupling_eV": 1.64, "spin_orbit_coupling_included": true, "bare_ionisation_energy_eV": 6.12, "bare_electron_affinity_eV": 4.66}, "fit": "1 cell of Bi₂S₃(100) on 2 of PoO₂(110), with [010] along [1-10], in 41.8 Å² and 100 atoms; the film is strained by −2.0% and −3.5% in the plane and +2.7% along its normal", "values": {"valence_offset_eV": 0.69, "conduction_offset_eV": 0.28, "work_of_separation_J_per_m2": 0.47, "shortest_distance_across_A": 2.54, "interface_dipole_eV": 0.93, "alignment": "staggered (type II), with the lower conduction edge in PoO₂ and the higher valence edge in Bi₂S₃"}, "standard_errors": {}, "definitions": {"valence_offset_eV": "The film's valence edge less the substrate's.", "conduction_offset_eV": "The film's conduction edge less the substrate's.", "work_of_separation_J_per_m2": "The energy to part the interface into two relaxed slabs, with the film still strained.", "shortest_distance_across_A": "The shortest distance between an atom of the substrate and one of the film.", "interface_dipole_eV": "How far joining raises the film's levels against the substrate's, from where a common vacuum level puts them."}, "search": ["the learned potential PET-MAD, with D3's dispersion, relaxed 32 placings, and has a work of separation of 0.47 J/m² for this one", "PoO₂ ends, before relaxing and in one cell of its face, in PoO₂, PoO₂ at 1.9 Å", "Bi₂S₃ ends, before relaxing and in one cell of its face, in S, Bi at 0.6 Å, S at 1.0 Å, S at 1.9 Å"], "other_endings": [], "bonding": "shortest distance across 2.54 Å (Bi–O, the film's atom first); contacts within 1.17 times their covalent radii and 0.7 Å of both atoms' shortest: none", "structure": {"cell_A": [[3.846, 0.0, 0.0], [0.0, 10.878, 0.0], [0.0, 0.0, 56.0]], "symbols": "Po O O Po O O Po O O Po O O Po O O Po O O Po O O Po O O Po O O Po O O Po O O Po O O Po O O Po O O Po O O Po O O Po O O Po O O Po O O Po O O S Bi S S Bi Bi S S Bi S S Bi S S Bi Bi S S Bi S S Bi S S Bi Bi S S Bi S S Bi S S Bi Bi S S Bi S", "substrate_atoms": 60, "positions_from_the_learned_potential_A": [[1.78, 2.74, 7.02], [0.09, 4.15, 6.83], [0.02, 1.48, 6.93], [0.05, 0.02, 8.51], [1.92, 1.29, 8.62], [1.93, 3.96, 8.7], [2.15, 2.72, 10.89], [3.79, 4.07, 10.86], [3.78, 1.35, 10.83], [0.0, 5.44, 12.69], [1.92, 1.36, 12.69], [1.92, 4.08, 12.69], [1.92, 2.72, 14.62], [0.0, 4.08, 14.62], [0.0, 1.36, 14.62], [0.0, 0.0, 16.54], [1.92, 1.36, 16.54], [1.92, 4.08, 16.54], [1.92, 2.72, 18.46], [0.0, 4.08, 18.46], [0.0, 1.36, 18.46], [0.21, 10.87, 20.28], [1.83, 1.36, 20.35], [2.0, 4.13, 20.28], [1.89, 2.67, 22.57], [0.0, 4.26, 22.38], [0.01, 1.52, 22.56], [3.74, 10.87, 24.14], [1.94, 1.11, 24.07], [1.8, 3.83, 24.32], [1.78, 8.18, 7.02], [0.09, 9.59, 6.83], [0.02, 6.91, 6.93], [0.05, 5.46, 8.51], [1.92, 6.72, 8.62], [1.93, 9.4, 8.7], [2.15, 8.16, 10.89], [3.79, 9.51, 10.86], [3.78, 6.79, 10.83], [0.0, 10.88, 12.69], [1.92, 6.8, 12.69], [1.92, 9.52, 12.69], [1.92, 8.16, 14.62], [0.0, 9.52, 14.62], [0.0, 6.8, 14.62], [0.0, 5.44, 16.54], [1.92, 6.8, 16.54], [1.92, 9.52, 16.54], [1.92, 8.16, 18.46], [0.0, 9.52, 18.46], [0.0, 6.8, 18.46], [3.69, 5.4, 20.3], [2.06, 6.86, 20.55], [1.83, 9.5, 20.33], [2.01, 8.03, 22.51], [0.03, 9.73, 22.47], [0.06, 6.96, 22.55], [0.2, 5.33, 24.15], [1.98, 6.45, 23.98], [2.11, 9.33, 24.56], [2.03, 1.93, 49.17], [0.1, 3.56, 48.31], [0.1, 9.8, 48.22], [2.03, 5.43, 47.0], [2.03, 0.2, 46.98], [0.1, 7.49, 46.24], [0.1, 2.51, 45.98], [2.02, 8.92, 45.04], [2.03, 4.26, 44.62], [0.1, 6.09, 43.96], [2.02, 0.71, 43.16], [0.1, 9.78, 42.55], [0.09, 3.46, 42.1], [2.02, 8.04, 41.16], [2.02, 2.11, 40.85], [0.1, 5.91, 40.44], [0.09, 10.87, 40.13], [2.02, 4.56, 39.19], [2.02, 9.12, 38.75], [0.1, 7.32, 38.13], [2.02, 1.88, 37.3], [0.1, 3.69, 36.7], [0.1, 10.01, 36.26], [2.02, 5.43, 35.31], [2.02, 0.47, 34.99], [0.09, 7.56, 34.6], [0.1, 2.61, 34.28], [2.02, 8.91, 33.35], [2.02, 4.34, 32.9], [0.09, 6.15, 32.3], [2.03, 0.63, 31.48], [0.11, 9.64, 30.72], [0.11, 3.47, 30.51], [2.04, 8.0, 29.49], [2.03, 2.03, 29.24], [0.11, 5.74, 28.79], [0.1, 0.07, 28.39], [2.04, 4.52, 27.44], [2.02, 9.04, 26.88], [0.1, 7.33, 26.49]], "relaxed_positions_A": [[1.78, 2.74, 7.02], [0.09, 4.15, 6.83], [0.02, 1.48, 6.93], [0.05, 0.02, 8.51], [1.92, 1.29, 8.62], [1.93, 3.96, 8.7], [2.15, 2.72, 10.89], [3.79, 4.07, 10.86], [3.78, 1.35, 10.83], [0.0, 5.44, 12.69], [1.92, 1.36, 12.69], [1.92, 4.08, 12.69], [1.92, 2.72, 14.62], [0.0, 4.08, 14.62], [0.0, 1.36, 14.62], [0.0, 0.0, 16.54], [1.92, 1.36, 16.54], [1.92, 4.08, 16.54], [1.92, 2.72, 18.46], [0.0, 4.08, 18.46], [0.0, 1.36, 18.46], [0.19, 10.86, 20.29], [1.82, 1.37, 20.38], [2.01, 4.11, 20.28], [1.88, 2.68, 22.54], [-0.04, 4.33, 22.37], [-0.02, 1.57, 22.55], [3.7, 10.86, 24.11], [1.92, 1.07, 24.0], [1.74, 3.78, 24.31], [1.78, 8.18, 7.02], [0.09, 9.59, 6.83], [0.02, 6.91, 6.93], [0.05, 5.46, 8.51], [1.92, 6.72, 8.62], [1.93, 9.4, 8.7], [2.15, 8.16, 10.89], [3.79, 9.51, 10.86], [3.78, 6.79, 10.83], [0.0, 10.88, 12.69], [1.92, 6.8, 12.69], [1.92, 9.52, 12.69], [1.92, 8.16, 14.62], [0.0, 9.52, 14.62], [0.0, 6.8, 14.62], [0.0, 5.44, 16.54], [1.92, 6.8, 16.54], [1.92, 9.52, 16.54], [1.92, 8.16, 18.46], [0.0, 9.52, 18.46], [0.0, 6.8, 18.46], [3.68, 5.42, 20.32], [2.06, 6.84, 20.49], [1.82, 9.51, 20.3], [2.0, 8.04, 22.54], [0.06, 9.79, 22.42], [0.06, 7.01, 22.54], [0.23, 5.32, 24.18], [1.99, 6.41, 23.93], [2.13, 9.31, 24.44], [2.04, 2.04, 49.12], [0.12, 3.67, 48.27], [0.12, 9.91, 48.17], [2.04, 5.54, 46.95], [2.04, 0.31, 46.94], [0.11, 7.6, 46.19], [0.12, 2.62, 45.94], [2.04, 9.03, 44.99], [2.04, 4.37, 44.58], [0.12, 6.2, 43.92], [2.03, 0.82, 43.11], [0.11, 9.89, 42.5], [0.11, 3.57, 42.06], [2.03, 8.15, 41.12], [2.03, 2.22, 40.8], [0.11, 6.02, 40.4], [0.11, 10.98, 40.09], [2.03, 4.66, 39.14], [2.03, 9.23, 38.7], [0.11, 7.43, 38.08], [2.03, 1.99, 37.26], [0.11, 3.8, 36.65], [0.11, 10.12, 36.21], [2.03, 5.54, 35.26], [2.03, 0.58, 34.95], [0.11, 7.67, 34.56], [0.11, 2.72, 34.23], [2.03, 9.02, 33.3], [2.03, 4.45, 32.85], [0.11, 6.26, 32.25], [2.03, 0.74, 31.41], [0.1, 9.77, 30.75], [0.11, 3.53, 30.43], [2.03, 8.08, 29.45], [2.03, 2.11, 29.17], [0.11, 5.79, 28.74], [0.11, 0.11, 28.35], [2.04, 4.59, 27.37], [2.03, 9.07, 26.97], [0.11, 7.38, 26.43]], "largest_force_eV_per_A": 0.064}, "notes_on_the_results": {"warnings": ["PoO₂ relaxed to a volume 10% under that of the measured structure from which it started.", "The comparison with measurements had no search of the whole zone, and took every spin–orbit shift from r²SCAN, so it doesn't test how the edges of PoO₂ and Bi₂S₃ are found here."]}, "run_times": ["structure search with the learned potential PET-MAD and D3 (100 atoms): 311 s on 16 vCPUs (AMD EPYC).", "r²SCAN+rVV10 potentials and edges of a bulk crystal in our DFT code (3 atoms): 3 s on 16 vCPUs (AMD EPYC).", "HSE06 band edges of a bulk crystal in our DFT code (3 atoms): 12 s on 16 vCPUs (AMD EPYC).", "r²SCAN+rVV10 potentials and edges of a bulk crystal in our DFT code (20 atoms): 10 s on 16 vCPUs (Intel Xeon).", "HSE06 band edges of a bulk crystal in our DFT code (20 atoms): 10 s on 60 vCPUs (AMD EPYC).", "r²SCAN+rVV10 relaxation of a slab in our DFT code, 3 runs (60 to 100 atoms): 429 to 3,867 s each on 16 vCPUs (Intel Xeon).", "r²SCAN+rVV10 single point of a slab in our DFT code, 2 runs (60 to 100 atoms): 63 to 642 s each on 16 vCPUs (AMD EPYC, Intel Xeon).", "r²SCAN+rVV10 relaxation of a slab in our DFT code (40 atoms): 38 s on 16 vCPUs (Intel Xeon).", "r²SCAN+rVV10 single point of a slab in our DFT code (40 atoms): 29 s on 16 vCPUs (Intel Xeon).", "HSE06 band edges of PoO₂, at listed points and over the zone, in our DFT code (3 atoms): 7 s on 16 vCPUs (AMD EPYC).", "HSE06 band edges of PoO₂ over the zone, without and with spin–orbit coupling, each started from r²SCAN, in our DFT code (3 atoms): 23 s on 16 vCPUs (Intel Xeon).", "HSE06 band edges of Bi₂S₃, at listed points and over the zone, in our DFT code (20 atoms): 26 s on 16 vCPUs (AMD EPYC).", "HSE06 band edges of Bi₂S₃ over the zone, without and with spin–orbit coupling, each started from r²SCAN, in our DFT code (20 atoms): 191 s on 16 vCPUs (Intel Xeon)."]}